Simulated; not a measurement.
{"material": "amorphous La₉₀Al₁₀ oxide", "nominal_atomic_percent": {"Al": 4.0, "La": 36.0, "O": 60.0}, "how_its_cells_were_made": "The learned potential PET-MAD-S 1.6 cooled 6 melts of about 100 atoms (starting temperature 3700 to 4100 K) at 82 to 270 K/ps, with its pressure corrected to DFT's, to 45% of their starting temperature, and then to 300 K in a few ps. VASP, in r²SCAN+rVV10 without spin, then relaxed each glass's atoms and volume at 0 K. Springs kept the hot anions from pairing. So fast a quench leaves more disorder than a real glass has, and the composition may really crystallise or unmix.", "cell": "Number 6 of 6. One cell's values scatter about the glass's.", "atoms_in_the_cell": {"Al": 4, "La": 36, "O": 60}, "structure": {"method": "A learned potential's quench, last relaxed in r²SCAN+rVV10 by our DFT code.", "cubic_cell_side_angstrom": 11.834, "positions_angstrom": {"Al": [[1.83, 5.7, 3.99], [8.23, 7.17, 6.11], [0.9, 1.34, 0.3], [3.2, 10.12, 4.36]], "La": [[9.37, 9.81, 8.11], [5.82, 8.61, 8.88], [8.9, 7.7, 2.97], [0.77, 8.83, 9.62], [6.28, 1.02, 8.82], [9.4, 7.18, 10.66], [6.99, 9.67, 0.57], [11.83, 3.21, 3.18], [8.6, 3.7, 4.78], [0.51, 0.39, 5.28], [0.07, 4.23, 10.41], [3.04, 6.08, 9.31], [0.16, 10.26, 1.32], [9.38, 0.53, 10.89], [5.84, 6.08, 11.58], [8.6, 4.33, 1.13], [0.29, 0.65, 8.79], [3.62, 10.71, 11.0], [11.15, 6.16, 7.15], [6.11, 1.59, 0.77], [3.43, 4.13, 1.7], [5.93, 4.75, 7.28], [5.83, 5.74, 3.47], [0.05, 8.82, 4.78], [3.03, 0.65, 2.5], [6.48, 9.79, 5.19], [3.7, 8.59, 1.77], [3.58, 11.19, 7.33], [9.05, 0.09, 3.09], [8.62, 3.76, 9.17], [3.14, 7.69, 6.23], [5.47, 1.78, 5.06], [8.85, 0.83, 6.48], [0.49, 6.9, 0.97], [3.27, 2.67, 9.7], [2.39, 3.57, 6.29]], "O": [[10.96, 11.44, 6.98], [5.1, 10.85, 9.19], [6.19, 4.28, 1.39], [7.91, 5.25, 10.79], [4.04, 11.65, 4.62], [10.36, 5.24, 9.12], [2.16, 10.25, 2.96], [4.65, 1.27, 10.84], [7.92, 9.07, 10.19], [4.57, 2.74, 7.63], [1.73, 2.07, 4.25], [1.91, 11.77, 0.51], [9.58, 2.81, 2.59], [10.61, 5.37, 0.4], [7.11, 7.39, 4.73], [7.51, 2.75, 7.32], [6.05, 0.16, 6.6], [11.15, 0.7, 0.7], [3.74, 5.54, 7.0], [10.97, 10.76, 9.81], [8.37, 5.52, 6.72], [1.02, 6.48, 10.48], [7.84, 9.76, 2.8], [11.2, 8.18, 2.69], [4.82, 9.25, 6.78], [4.3, 6.39, 1.69], [7.68, 7.33, 0.97], [10.39, 2.38, 9.73], [0.93, 7.67, 6.98], [10.56, 7.96, 8.7], [11.2, 11.02, 3.53], [1.9, 1.28, 7.13], [7.95, 0.08, 0.91], [10.56, 2.05, 5.17], [10.96, 8.51, 11.75], [8.59, 10.77, 5.38], [4.66, 2.2, 2.61], [1.6, 4.19, 8.5], [2.1, 10.03, 5.73], [5.52, 6.2, 9.19], [1.54, 2.5, 1.45], [1.3, 5.14, 2.4], [1.84, 7.43, 4.12], [4.87, 11.1, 1.22], [8.38, 0.08, 8.73], [4.37, 8.85, 4.05], [7.56, 2.18, 10.75], [0.71, 4.9, 5.14], [7.6, 1.54, 4.35], [2.08, 11.03, 9.2], [1.93, 8.9, 0.28], [5.09, 8.54, 11.51], [7.59, 8.41, 7.19], [6.23, 4.1, 5.02], [3.43, 4.95, 4.13], [3.17, 8.27, 8.84], [9.89, 7.58, 5.53], [1.21, 2.05, 10.58], [8.33, 5.36, 3.21], [3.66, 4.46, 11.12]]}}, "density": {"method": "The volume that VASP's r²SCAN+rVV10 gave after the learned potential's quench.", "known_error": "It was 4% from the measured density (root mean square) in 45 oxide glasses and dense films.", "g_per_cm3": 6.08}, "thermal_conductivity": {"method": "Calculated by the harmonic theory of Allen and Feldman, in r²SCAN+rVV10 without spin, by our plane-wave PAW DFT code. That relaxed the cell's atoms again at its volume, to 0.003 eV/Å, and found its force constants by perturbation theory, at 500 eV and Γ. They were interpolated to 4×4×4 wavevectors, with the long-ranged forces of the Born charges. A mode's diffusivity sums its couplings to the others by the heat flux, and we gave that sum's delta function a Gaussian's standard deviation of 0.8 meV, which is four spacings of the lower half of the modes. The modes have Bose–Einstein statistics, and the structure is frozen at every temperature. Anharmonicity, the long free paths of sound waves, any electrons' heat and a film's interfaces are left out.", "known_error": "It usually reads low, and it failed its check on films. For about 55 bulk oxide glasses at room temperature, it gave a median 0.8 of the measured value, and 0.65 to 1.1 for eight in ten. About a quarter of those were measured as diffusivities, which we multiplied by our own heat capacities. For 19 oxide and nitride films the median was 0.8 too, but that range was 0.5 to 1.6, and it predicted the changes between one laboratory's films no better than assuming none. In–Zn and In–Ga–Zn oxides read 0.45 to 0.75, and no oxide of Hf or Zr could be checked. Other temperatures are nearly unchecked, and the cold values can be much lower still, as Si₃N₄'s was at 100 K.", "at_300_k_w_per_m_k": 0.722, "along_x_y_and_z_at_300_k_w_per_m_k": [0.722, 0.742, 0.702], "by_temperature_w_per_m_k": {"100 K": 0.435, "150 K": 0.563, "200 K": 0.641, "250 K": 0.69, "300 K": 0.722, "400 K": 0.759, "500 K": 0.777, "600 K": 0.788}}, "dielectric_response": {"method": "Perturbation theory in r²SCAN+rVV10 by our DFT code, on a shifted 2×2×2 mesh, with the ions' part from the harmonic modes at Γ. One soft mode can dominate that part in a cell.", "known_error": "These weren't themselves checked against measurements. In 356 oxide cells both constants were a median 2% above those of a method in VASP, whose static constant erred by about 25% against measured oxides. That one was 1.6 to 1.8 times too high for five of nine films with much La or Zr, and only 0.4 to 0.6 of the four highest measured constants, those of Nb₂O₅, SrTa₂O₆, LaLuO₃ and a bismuth borate.", "electronic_dielectric_constant": 4.23, "static_dielectric_constant": 27.9, "mean_born_charges_e": {"Al": 2.55, "La": 4.03, "O": -2.59}}, "notes_on_the_results": {"remarks": ["1 of the 6 melts showed Bragg peaks at first, and ended amorphous only when cooled again, faster."]}, "run_times": ["r²SCAN+rVV10 relaxation, perturbation theory with a field and Allen–Feldman sums in our DFT code (100 atoms): 827 s on 16 vCPUs (AMD EPYC)."]}